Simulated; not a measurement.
{"formula": "C12H12O6P2Pb", "space_group": "C2/c", "property": "refractive index and optical absorption", "method": {"name": "r²SCAN+rVV10 by independent particles, moved to HSE06's gap, without excitons, local fields, phonons or spin–orbit coupling", "program": "dft", "known_error": "In our tests on 54 crystals with direct gaps over 1.2 eV, it missed the refractive index measured below the gap by 3% on average, while Abbe numbers were about a quarter too high, and absorption near the edge was often only half the measured."}, "notes": ["Local fields would lower the index and the absorption most for light polarised perpendicular to its layers. In our tests on four layered semiconductors, that index less the one within the layers was 0.2 to 0.6 too high, so a large birefringence may be half the real one, and a small one many times too small or of the wrong sign. If p, d or f levels of Pb form a band edge, spin–orbit coupling mixes them, which can brighten a weak or forbidden transition, though not one that parity forbids.", "Coordinates of k are in the reciprocal axes of the conventional cell.", "The remaining notes are on the crystal's structure and ground state.", "The gap in r²SCAN+rVV10 is typically 20 to 30% too narrow, by our tests."], "structure": {"cell": {"a": 31.244, "b": 5.463, "c": 8.229, "beta": 101.05}, "sites": [["Pb", "4e", 0, 0.079, 0.25], ["H", "8f", 0.0579, 0.3406, 0.5635], ["H", "8f", 0.1121, 0.0323, 0.6496], ["H", "8f", 0.1441, 0.393, 0.3927], ["H", "8f", 0.1899, 0.0875, 0.7738], ["H", "8f", 0.2218, 0.4499, 0.5145], ["H", "8f", 0.2452, 0.2027, 0.2057], ["C", "8f", 0.123, 0.2887, 0.0117], ["C", "8f", 0.1363, 0.0932, 0.1189], ["C", "8f", 0.1541, 0.4534, 0.9747], ["C", "8f", 0.1802, 0.063, 0.1888], ["C", "8f", 0.1979, 0.4219, 0.0441], ["C", "8f", 0.211, 0.2268, 0.1513], ["P", "8f", 0.0664, 0.3303, 0.9231], ["O", "8f", 0.0391, 0.1713, 0.0136], ["O", "8f", 0.0568, 0.2737, 0.7395], ["O", "8f", 0.0575, 0.3869, 0.4432]], "relaxed_in": "r²SCAN+rVV10", "starting_structure": "a measured one from the Crystallography Open Database"}, "values": {"refractive_index_at_long_wavelengths": 1.78, "electronic_permittivity": 3.16, "refractive_index_at_589_nm": 1.82, "refractive_index_at_589_nm_by_polarisation": {"at 12° from c": 1.73, "along b": 1.8, "at 23° from a": 1.92}, "birefringence_at_long_wavelengths": 0.172, "birefringence_at_589_nm": 0.196, "abbe_number": 28, "onset_of_direct_absorption_at_1_per_μm_eV": 5.37, "onset_above_band_gap_eV": 0.02, "onset_of_direct_absorption_at_10_per_μm_eV": 5.39, "direct_absorption_at_589_nm_per_μm": 0, "efficiency_of_an_ideal_solar_cell_0.5_μm_thick_by_direct_absorption_percent": 0.0}, "ground_state": {"method": "r²SCAN+rVV10", "program": "dft", "energy_above_hull_meV_per_atom": 120, "magnetic_order": "none"}, "notes_on_the_results": {"notes": ["Every transition is moved up by 0.77 eV, which makes the least direct gap 5.37 eV, as in HSE06. That is also its band gap, to within 0.02 eV.", "The transition across r²SCAN+rVV10's least direct gap, at the zone-boundary point k = (0.5, 0.5, −0.5), is weak: its Kane energy 2|p|²/m is 0.95 eV, as a mean over polarisations. Several states lie at each end, and the Kane energy is summed over those at one end. The first transition at that point whose mean Kane energy is 1 eV or more lies 0.15 eV higher. But absorption is strong just above that gap, so the transition across the least direct gap doesn't describe the edge.", "Up to 12 eV, the mean ε₂, smoothed by 0.1 eV, has peaks of 6.4 at 5.7 eV, 6.2 at 6.2 eV and 2.1 at 7.7 eV.", "The onsets share the error of HSE06's gap. In our tests on crystals other than halides to which it gave 4 to 6 eV, HSE06 missed 14 measured band gaps by 0.4 eV on average, nearly always too narrow, and 28 edges of absorption by as much, either way."]}, "run_times": {"this_property": ["HSE06 single point with band energies (66 atoms, 15 k-points, bands at 10 k-points): 37 s on 32 vCPUs (AMD EPYC).", "r²SCAN+rVV10 single point with independent-particle optics (66 atoms, 25 k-points, 284 bands, k·p interpolation between the k-points): 42 s on 16 vCPUs (AMD EPYC).", "r²SCAN+rVV10 single point with independent-particle optics (66 atoms, 25 k-points, 1 k-point for the optics, 109 empty bands): 34 s on 16 vCPUs (AMD EPYC).", "Together these used 40 vCPU-minutes."]}}